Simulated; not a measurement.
{"formula": "AgScTe3", "space_group": "P2_1/m", "property": "band gap", "method": {"name": "HSE06, without phonons or spin–orbit coupling, but for the values that name the coupling", "program": "dft", "known_error": "In our tests on 80 compounds of Cu or Ag, HSE06 missed the measured gap by 0.35 eV on average, and was usually too narrow."}, "notes": ["HSE06's band edges were sought on its k-mesh, at points where the ground state's bands lie at or near their edges, and where its own levels pointed to a narrower gap. So a place that symmetry doesn't fix is usually taken from those bands, and is only rough.", "The change that spin–orbit coupling makes to the gap is from HSE06 made self-consistent with it.", "Coordinates of k are in the reciprocal axes of the conventional cell.", "The remaining notes are on the crystal's structure and ground state.", "r²SCAN+rVV10 puts Cu's and Ag's filled d levels too high, so such a compound's gap is typically 0.6 to 1.1 eV too narrow, and can close."], "values": {"band_gap_eV": 0.15, "gap_type": "indirect", "valence_top_at": "zone-boundary point k = (0.5, 0, 0)", "conduction_bottom_at": "Γ", "least_direct_gap_eV": 0.45, "least_direct_gap_at": "near k = (0.47, 0, 0.13)", "band_gap_with_spin_orbit_eV": 0.16, "least_direct_gap_with_spin_orbit_eV": 0.47}, "structure": {"cell": {"a": 7.643, "b": 4.105, "c": 9.358, "beta": 99.44}, "sites": [["Ag", "2e", 0.1893, 0.25, 0.2566], ["Sc", "2e", 0.6085, 0.25, 0.208], ["Te", "2e", 0.098, 0.25, 0.7469], ["Te", "2e", 0.3344, 0.25, 0.5501], ["Te", "2e", 0.6634, 0.25, 0.9039]], "relaxed_in": "r²SCAN+rVV10", "starting_structure": "a calculated one from the Alexandria database"}, "ground_state": {"method": "r²SCAN+rVV10", "program": "dft", "energy_above_hull_meV_per_atom": 101, "band_gap_eV": 0.0, "band_gap_with_spin_orbit_eV": 0.0, "magnetic_order": "none"}, "run_times": {"this_property": ["HSE06 single point with band energies, 9 runs (10 atoms): from 10 s (18 k-points, bands at 6 k-points) to 77 s (70 k-points, bands at 14 k-points) on 16 vCPUs, summing to 4.1 min.", "HSE06 single point, 3 runs (10 atoms): from 6 s (18 k-points) to 36 s (70 k-points) on 16 vCPUs, summing to 55 s.", "HSE06+SOC single point with band energies, 3 runs (10 atoms, 36 k-points): from 1.9 min (bands at 11 k-points) to 6.8 min (bands at 10 k-points) on 32 vCPUs, summing to 15 min.", "Together these used 9.5 vCPU-hours."]}}